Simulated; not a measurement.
{"formula": "ScRu2Al2", "space_group": "P4/mbm", "property": "relaxed structure and formation energy", "method": {"name": "r²SCAN", "program": "dft", "known_error": "On alloys and other crystals with few anions or none in our tests, it missed measured formation enthalpies by 0.05 eV per atom and volumes by 1.5% on average. Its competing phases and elements may have used any of our builds. Put on one zero, their energies agreed within 0.13 meV per atom in nine of ten, but about one magnetic run in fifty ended in another state."}, "notes": ["A learned potential took the relaxation's first steps, and DFT finished it. No distortion of lower symmetry was looked for, except any that an order of spins or orbitals brings, so the crystal may be unstable against one.", "The hull is built from a list of measured and predicted phases of these elements, in the same method. Most of those were relaxed by a learned potential and then loosely by DFT, which in a few left the potential's cell as it was.", "In our tests the cohesive energies of 22 transition metals missed by 0.4 eV per atom on average, and a compound carries its elements' errors in proportion.", "The states at the Fermi level are averaged over about 0.1 eV.", "The formation energy is relative to hcp Sc (ferromagnetic in r²SCAN, unlike the real metal; the moments lower that metal by about 40 meV per Sc atom), hcp Ru and fcc Al.", "Our list of phases has no other structure of this formula, so none was compared."], "caution": "Some of these results are doubtful; see the notes after them.", "values": {"formation_energy_eV_per_atom": -0.648, "energy_above_hull_meV_per_atom": 59, "cohesive_energy_eV_per_atom": 5.41, "band_gap_eV": 0.0, "states_at_fermi_level_per_eV_per_atom": 0.39, "unenhanced_sommerfeld_coefficient_mJ_per_K2_per_mol_of_atoms": 0.91, "density_g_per_cm3": 6.6, "volume_Å3_per_atom": 15.14, "magnetic_order": "none", "dimensions_of_bonding": 3, "is_polar": false, "nearest_neighbours_Å": {"Ru–Al": 2.54, "Sc–Al": 2.8}, "neighbours": {"Sc": "4 Al at 2.80 Å, 2 Sc at 2.99 Å and 8 Ru at 3.04 Å", "Ru": "6 Al (2 at 2.54 and 4 at 2.59 Å), 2 Ru at 2.99 Å and 4 Sc at 3.04 Å", "Al": "6 Ru (2 at 2.54 and 4 at 2.59 Å), 3 Al (1 at 2.57 and 2 at 2.99 Å) and 2 Sc at 2.80 Å"}, "lowest_mixture_of_other_formulas": [{"formula": "Ru2Al3", "space_group": "I4/mmm", "share_of_atoms": 0.583, "formation_energy_eV_per_atom": -0.766, "structure_is_from": "the Materials Project"}, {"formula": "Sc6Ru5Al", "space_group": "Immm", "share_of_atoms": 0.367, "formation_energy_eV_per_atom": -0.613, "structure_is_from": "Alexandria"}, {"formula": "Sc6Ru5Al7", "space_group": "P6_3/mcm", "share_of_atoms": 0.05, "formation_energy_eV_per_atom": -0.714, "structure_is_by_analogy": true}], "energy_above_that_mixture_meV_per_atom": 59}, "structure": {"cell": {"a": 7.111, "c": 2.994}, "sites": [["Sc", "2a", 0, 0, 0], ["Ru", "4h", 0.1674, 0.6674, 0.5], ["Al", "4g", 0.3721, 0.8721, 0]], "relaxed_in": "r²SCAN", "before_relaxation": {"source": "a calculated one from the Alexandria database", "space_group": "P4/mbm", "cell": {"a": 7.15, "c": 3.012}, "sites": [["Sc", "2a", 0, 0, 0], ["Ru", "4h", 0.1679, 0.6679, 0.5], ["Al", "4g", 0.3719, 0.8719, 0]]}}, "notes_on_the_results": {"notes": ["In a separate calculation of its elastic constants at 0 K, a strain lowered the structure's energy, so it came out mechanically unstable. These values are for it undistorted.", "No lower state came from starting with parallel or opposed spins."]}, "run_times": {"relaxation_and_ground_state": ["The learned potential PET-MAD, first guess at the structure, which DFT may not use (10 atoms): 10 s on 4 vCPUs (AMD EPYC).", "r²SCAN single point, 10 runs: from 7 s (10 atoms, 216 k-points, light settings) to 22 s (20 atoms, 108 k-points, spin-polarised, light settings) on 4 vCPUs (AMD EPYC), summing to 2.4 min.", "r²SCAN single point (20 atoms, 108 k-points, spin-polarised, light settings): 12 s on 16 vCPUs (AMD EPYC).", "r²SCAN relaxation (10 atoms, 252 k-points, 5 steps): 15 s on 4 vCPUs (AMD EPYC).", "r²SCAN single point with band energies (10 atoms, 288 k-points, bands at 168 k-points): 9 s on 16 vCPUs (AMD EPYC).", "Together these used 17 vCPU-minutes."]}}